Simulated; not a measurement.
{"formula": "Eu2YbNbO6", "space_group": "P2_1/c", "property": "band gap", "method": {"name": "HSE06, without phonons or spin–orbit coupling", "program": "our DFT code", "known_error": "In our tests on three rock-salt chalcogenides of divalent europium, HSE06's gap was 1 to 1.5 eV narrower than the measured one, and we have no test on its other compounds."}, "notes": ["The least direct gap is taken within one spin.", "With divalent europium this gap depends on the code: VASP's is usually about 0.3 eV narrower than our DFT code's.", "HSE06 with spin–orbit coupling isn't set up here for magnets.", "Spin–orbit coupling, which is left out, splits a partly filled f shell, and may change this gap markedly.", "Coordinates of k are in the reciprocal axes of the conventional cell.", "The remaining notes are on the crystal's structure and ground state.", "r²SCAN can make the volume of a compound of divalent Eu 5% too small. r²SCAN binds trivalent Yb too weakly, by about 0.6 eV for each Yb atom beyond its usual error, and divalent YbCl₂ by 0.4, in our tests against measurement. It also puts Yb's filled 4f levels too high, which narrows the gap of a compound of divalent Yb or closes it.", "r²SCAN puts europium's filled 4f states too high, so the real gap may be much wider than r²SCAN's.", "r²SCAN can choose the wrong magnetic order, or give one to a crystal that really has none."], "caution": "The crystal's structure or ground state is in some doubt; see the notes after the results.", "structure": {"cell": {"a": 5.708, "b": 5.885, "c": 9.944, "beta": 124.91}, "sites": [["Eu", "4e", 0.2629, 0.0522, 0.7482], ["Yb", "2a", 0, 0, 0], ["Nb", "2d", 0.5, 0, 0.5], ["O", "4e", 0.1648, 0.0351, 0.2659], ["O", "4e", 0.2692, 0.6899, 0.0507], ["O", "4e", 0.3717, 0.2199, 0.0572]], "relaxed_in": "r²SCAN", "starting_structure": "a guess, made by putting other elements into another crystal's structure, and relaxing or resizing it with learned potentials"}, "values": {"band_gap_eV": 1.14, "gap_type": "indirect", "valence_top_at": "Γ", "conduction_bottom_at": "zone-boundary point k = (0, 0.5, 0.5)", "least_direct_gap_eV": 1.2, "least_direct_gap_at": "zone-boundary point k = (0, 0.5, 0.5)", "band_gap_with_spin_orbit_eV": null}, "ground_state": {"method": "r²SCAN", "program": "our DFT code", "energy_above_hull_meV_per_atom": 0, "band_gap_eV": 0.07, "band_gap_with_spin_orbit_eV": 0.0, "magnetic_order": "ferrimagnetic", "kind_of_order_is_decided_in_this_method": false}, "notes_on_the_results": {"notes": ["Both edges belong to the majority spin.", "The remaining notes are on the crystal's structure and ground state.", "The magnetic order is undecided, since the lowest states are too close to rank with confidence."]}, "run_times": {"this_property": ["Our DFT code, HSE06 single point with band energies (20 atoms, 36 k-points, bands at 9 k-points, spin-polarised): 38 min on 16 vCPUs (Intel Xeon)."]}}